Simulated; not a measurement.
{"formula": "Sr2LuBiO6", "space_group": "P2_1/c", "property": "refractive index and optical absorption", "method": {"name": "r²SCAN by independent particles, moved to HSE06's gap, without excitons, local fields, phonons or spin–orbit coupling", "program": "dft", "known_error": "In our tests on 54 crystals with direct gaps over 1.2 eV, it missed the refractive index measured below the gap by 3% on average, while Abbe numbers were about a quarter too high, and absorption near the edge was often only half the measured."}, "notes": ["r²SCAN puts lutetium's filled 4f level too high, so it may form the valence top here or mix into it, where a real crystal's doesn't.", "The onsets share the error of HSE06's gap. In our tests on 150 semiconductors to which it gave 1 to 4 eV, HSE06 missed the measured gap by 0.3 eV on average, and was up to about 1 eV too narrow in ionic ones.", "The remaining notes are on the crystal's structure and ground state.", "The gap in r²SCAN is typically 20 to 30% too narrow, by our tests.", "With spin–orbit coupling a gap in r²SCAN is usually too narrow, so it needn't be nearer the real one than the gap without."], "values": {"refractive_index_at_long_wavelengths": 2.01, "electronic_permittivity": 4.04, "refractive_index_at_589_nm": 2.07, "refractive_index_at_589_nm_by_polarisation": {"nearly perpendicular to the ab plane": 2.06, "along b": 2.07, "at 8° from a": 2.08}, "birefringence_at_long_wavelengths": 0.011, "birefringence_at_589_nm": 0.012, "abbe_number": 22, "onset_of_direct_absorption_at_1_per_μm_eV": 3.9, "onset_above_band_gap_eV": 0.31, "onset_of_direct_absorption_at_10_per_μm_eV": 4.15, "direct_absorption_at_589_nm_per_μm": 0, "efficiency_of_an_ideal_solar_cell_0.5_μm_thick_by_direct_absorption_percent": 0.1}, "structure": {"cell": {"a": 5.859, "b": 5.949, "c": 10.175, "beta": 125.07}, "sites": [["Sr", "4e", 0.26, 0.0401, 0.7501], ["Lu", "2a", 0, 0, 0], ["Bi", "2d", 0.5, 0, 0.5], ["O", "4e", 0.1695, 0.027, 0.2556], ["O", "4e", 0.2592, 0.7047, 0.045], ["O", "4e", 0.3442, 0.2144, 0.0464]], "relaxed_in": "r²SCAN", "starting_structure": "a calculated one from the Materials Project"}, "ground_state": {"method": "r²SCAN", "program": "dft", "energy_above_hull_meV_per_atom": 0, "magnetic_order": "none"}, "notes_on_the_results": {"notes": ["Every transition is moved up by 1.18 eV, which makes the least direct gap 3.89 eV, as in HSE06. The band gap in HSE06 is 3.60 eV, and without phonons nothing is absorbed between the two.", "The transition across r²SCAN's least direct gap, at Γ, is allowed: its Kane energy 2|p|²/m is 2.78 eV, as a mean over polarisations. That is summed over the 2 transitions within about 0.03 eV of the lowest. Another strong transition lies only 0.08 eV higher, and isn't counted.", "The polarisations' onsets lie close together: their spread, from where one reaches 1 per μm to where all do, is 0.07 eV.", "Up to 11 eV, the mean ε₂, smoothed, has peaks of 4.6 at 4.5 eV, 6.1 at 8.4 eV and 5.0 at 9.7 eV."]}, "run_times": {"this_property": ["HSE06 single point with band energies (20 atoms, 36 k-points, bands at 7 k-points): 43 s on 16 vCPUs (AMD EPYC).", "r²SCAN single point with independent-particle optics, 2 runs (20 atoms, 60 k-points): 38 s (1 k-point for the optics, 63 empty bands) and 9.9 min (92 empty bands) on 4 vCPUs (AMD EPYC).", "Together these used 54 vCPU-minutes."]}}